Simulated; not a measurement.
{"formula": "TmS", "space_group": "Fm-3m", "property": "orbital make-up of the electronic states", "method": {"name": "r²SCAN, with Löwdin's projections of the states", "program": "our DFT code", "known_error": "In our tests on 61 crystals, our DFT code and VASP agreed within 0.05 eV on a centre and 1 point on a share nine times in ten, but another choice of orbitals often changes a share by 10 to 60% of itself, and typically moves a centre by 0.1 eV, or by 0.3 for an early metal's d and 0.7 for a metal's p."}, "notes": ["Our DFT code projects the states on free atoms' orbitals, made orthogonal by Löwdin's method, and our own script averages over energy, so counts and shares are approximate.", "A shell's centre is the mean energy of the middle 80% of its filled states, over all its element's atoms, and its marks are the means around their 10% and 90% points. Its count includes its share of the bonds, so a formally empty shell has one too.", "Energies are from the Fermi level, and states are counted down to −17 eV. A shell may have gaps between its marks, so its centre is a mean and needn't be a level. Weight in a distant band can pull a mark far out, and the centre too.", "Densities of states are of both spins, and are converged to about 5%, except beside narrow peaks and in dips. Those at the Fermi level are averaged over about 0.1 eV, so beside a steep edge they take in its tail.", "The rest of the states lies in shells that aren't named, such as most elements' outer s, or in no orbital, as between the atoms. Most metals' empty p shells aren't projected on, so their neighbours' counts and shares take in part of that weight.", "The d shell of Tm is wide enough to take in part of the neighbours' states, so its weight in the filled states and at the Fermi level can be too high.", "The remaining notes are on the crystal's structure and ground state.", "Tm is calculated as trivalent, with its 4f electrons held in the core, so their moment and levels are left out. Its PAW file is pslibrary's, regenerated with an added f projector that was set by agreement with VASP."], "structure": {"cell": {"a": 5.407}, "sites": [["Tm", "4a", 0, 0, 0], ["S", "4b", 0.5, 0.5, 0.5]], "relaxed_in": "r²SCAN", "starting_structure": "a calculated one from the Materials Project"}, "values": {"filled_shells": {"Tm 5d": {"electrons_per_atom": 2.3, "centre_eV": null, "lower_mark_eV": null, "upper_mark_eV": -0.4}, "S 3p": {"electrons_per_atom": 4.6, "centre_eV": -5.91, "lower_mark_eV": -7.2, "upper_mark_eV": -4.9}}, "states_at_the_fermi_level_per_eV_per_atom": 0.41, "mean_states_per_eV_per_atom_in_ranges_from_the_fermi_level": {"−1.5 to 0 eV": 0.27, "−0.3 to 0 eV": 0.4, "0 to 0.3 eV": 0.42, "0 to 1.5 eV": 0.51}, "shares_at_the_fermi_level_percent": {"Tm 5d": 81, "S 3p": 9, "the rest": 10}, "states_at_the_fermi_level_per_eV_per_atom_of_its_element": {"Tm 5d": 0.66, "S 3p": 0.075}}, "ground_state": {"method": "r²SCAN", "program": "our DFT code", "energy_above_hull_meV_per_atom": 0, "magnetic_order_without_4f_moments": "none"}, "notes_on_the_results": {"notes": ["Part of Tm 5d lies far down, among the s bands, which pull its lower mark down to −12.8 eV, and can pull its centre too, which comes out at −4.71 eV, so neither is given as a value.", "Within 1.5 eV of the Fermi level the density of states, per eV and atom and averaged over about 0.1 eV, is highest (0.69) at the upper end of that range. Within 1.5 eV of the Fermi level it is lowest (0.16) at the lower end of that range."]}, "run_times": {"this_property": ["Our DFT code, r²SCAN single point with density of states (2 atoms, 11×11×11 k-mesh, 21×21×21 k-mesh for the density of states): 4 s on 4 vCPUs (AMD EPYC)."]}}